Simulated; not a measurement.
{"material": "amorphous SiO₂/largely crystalline HfO₂ with an oxide layer of Ca", "family": "dipole layers between amorphous silica and largely crystalline hafnia", "design": {"dopant": "Ca", "codopant": null, "share": 50}, "added_cations_1e14_per_cm2": {"Ca": 7.26}, "method": "Learned potentials made this structure. NEP89 quenched the two films, and PET-MAD relaxed them, and then, with every mass set to 25 u, melted the middle of the stack at 5000 K, held it at 3200 K for 4.5 ps, cooled it to 1400 K in 9 ps and then to 100 K, and relaxed it. r²SCAN at 500 eV (PAW, Γ point, dipole correction) then relaxed it for up to 12 steps, towards 0.12 eV/Å. Atoms tagged 0 stayed where the potentials put them, and those tagged 2 moved as one body. The undoped stacks' and crystalline oxides' values were calculated beforehand in the DFT code, with the same PAW files. A threshold shift is the vacuum step of a blank, which is the same stack with a layer of HfO₂, less this stack's.", "check_against_measurements": "This method missed its check: for six elements, differences between mean shifts were 0.32 V off, where 0.25 was allowed and predicting no change gives 0.44. That supports a large change's direction, and not its size. The other quantities are unchecked. No measured shift was compared for Ca.", "limits": "There is no silicon channel, gate metal or fixed charge, and the layer was put at the interface by hand. The potentials have no explicit long-range electrostatics. PET-MAD's energies favour large dipoles more than r²SCAN's do, so it probably exaggerates differences between layers. The slab's free faces can set its gap. The melt's height is fixed by an assumed volume for each oxide, which the added thickness mostly repeats.", "note": "This is one small glass. Its step scatters from glass to glass by 0.6 to 1.2 V, depending on the layer, so only the mean of many is a prediction. A state's shares are as the DFT code divides it among the atoms, and another division would give other shares.", "zero_of_the_shifts": "The blank only adds HfO₂ to HfO₂, which should shift nothing, yet its vacuum step lies 0.26 ± 0.05 V from that of the stack with no layer, for an unknown cause. So the zero of these shifts is unsure by about that much, and those from the blank were mostly more negative than the measured ones.", "threshold_shift_of_all_cells_V": {"mean": -0.842, "standard_error": 0.079, "cells": 128, "mean_from_the_stack_with_no_layer": -0.578}, "r2SCAN": {"vacuum_step_hafnia_less_silica_eV": -2.222, "slab_gap_eV": 2.843, "highest_filled_state_shares": {"O": 0.94, "Si": 0.04, "Hf": 0.0, "Ca": 0.02}, "lowest_empty_state_shares": {"O": 0.4, "Si": 0.0, "Hf": 0.6, "Ca": 0.0}, "threshold_shift_V": 0.604, "largest_force_left_eV_per_angstrom": 0.065, "dopants": {"Ca": {"effective_coordination_number": 4.49, "oxygen_bond_angstrom": 2.331, "share_of_its_oxygens_on_Si": 0.64, "share_of_its_oxygens_on_Hf": 0.64}}, "Si_O_Si_bridges": 40, "oxygens_on_one_Si": 16, "O_O_bonds": 0}, "structure_from_the_learned_potentials": {"cell_angstrom": [10.5, 10.5, 29.0], "elements": "O O O O Si O Si O O O O O Si O O Si Si Si O Si Si O O O Si O Si O O Si O O O Si O O O O O Si Si O O Si O O O O O Si Si O O O O O O Si Si O Si O O O Si Si O O Si O O Si O O Hf Hf O O O O O O O O O Hf Hf O Hf O Hf Hf Hf Hf O O Hf O Hf O O O O O O O O Hf Hf O Hf Hf Hf O O O Hf O O O O O O Hf O Hf O O O O O O Hf Hf O O O Hf O O O O Hf Hf O O Ca Ca O Ca Ca O O Ca Ca Ca O O Ca O", "tags": "1011000011011110101110010000111011011111000100010111010000001110010100101121121211222112121112222122121112122222112222212112111112122121111222121111111111111111", "positions_angstrom": [[3.211, 9.129, 9.371], [8.443, 6.073, 7.995], [7.647, 4.399, 12.821], [6.662, 7.258, 18.573], [9.724, 2.888, 8.476], [2.887, 0.908, 8.181], [4.263, 3.494, 7.149], [10.034, 6.24, 5.985], [0.759, 9.49, 10.243], [2.514, 1.074, 10.586], [4.219, 4.968, 6.482], [9.677, 6.566, 10.396], [3.594, 1.722, 9.376], [5.11, 7.634, 10.315], [5.638, 7.727, 14.104], [7.697, 0.242, 6.006], [4.111, 7.2, 14.345], [8.454, 5.959, 6.362], [5.863, 0.411, 12.353], [2.238, 7.596, 12.007], [9.083, 4.361, 13.565], [3.634, 6.554, 8.344], [2.22, 6.694, 6.179], [3.368, 6.87, 12.901], [1.938, 1.7, 7.094], [7.77, 4.581, 5.772], [6.352, 8.117, 6.266], [4.83, 7.526, 6.121], [7.648, 4.894, 10.279], [6.27, 0.891, 10.846], [1.25, 4.482, 15.299], [3.028, 2.708, 6.393], [8.909, 8.772, 9.131], [8.926, 5.485, 9.434], [8.655, 2.882, 7.289], [9.51, 1.984, 9.791], [4.741, 0.557, 14.857], [5.434, 4.654, 11.602], [3.146, 8.386, 14.968], [1.663, 2.971, 14.844], [7.491, 9.409, 8.649], [9.236, 10.458, 5.563], [0.541, 7.594, 8.08], [2.324, 9.92, 10.456], [6.641, 9.567, 5.534], [3.904, 3.24, 8.741], [10.012, 4.357, 9.111], [6.963, 10.149, 10.043], [6.643, 8.289, 7.849], [3.717, 7.55, 9.616], [6.858, 3.958, 11.425], [0.707, 7.416, 12.462], [7.672, 0.173, 7.64], [8.515, 7.203, 12.666], [0.144, 10.117, 7.847], [0.609, 8.67, 5.679], [5.844, 3.1, 6.978], [0.024, 8.908, 8.928], [0.727, 7.261, 6.48], [7.322, 1.73, 5.454], [9.85, 6.61, 12.019], [1.852, 2.577, 13.301], [2.458, 6.997, 10.54], [1.306, 0.767, 5.922], [0.179, 10.134, 6.217], [5.921, 1.184, 13.841], [0.671, 2.4, 7.895], [10.134, 5.054, 12.523], [3.73, 6.478, 6.746], [7.495, 7.1, 5.72], [4.967, 1.188, 9.934], [7.357, 3.101, 6.36], [9.078, 5.246, 14.951], [7.486, 4.796, 19.388], [7.398, 7.051, 23.118], [5.818, 3.576, 19.296], [4.637, 5.278, 19.781], [8.545, 1.802, 23.546], [1.175, 7.072, 16.692], [8.872, 3.553, 21.733], [9.516, 0.45, 16.788], [4.987, 9.067, 19.912], [3.295, 5.298, 23.543], [0.898, 3.549, 21.54], [0.859, 8.801, 23.498], [0.78, 6.886, 19.117], [9.349, 1.069, 14.811], [8.547, 8.8, 23.546], [9.035, 3.386, 19.138], [6.146, 3.554, 21.533], [4.064, 1.606, 16.748], [6.208, 0.268, 19.391], [4.742, 7.3, 19.085], [7.398, 3.552, 23.119], [3.301, 8.805, 23.542], [6.105, 8.803, 23.487], [4.737, 8.804, 22.013], [1.353, 5.074, 18.251], [9.989, 8.802, 22.024], [3.3, 1.802, 23.542], [10.495, 0.215, 13.565], [3.617, 3.552, 21.725], [7.358, 0.733, 14.526], [9.755, 8.208, 19.787], [4.4, 7.795, 17.193], [3.621, 7.052, 21.733], [0.768, 9.452, 17.969], [4.737, 1.804, 22.012], [7.401, 0.05, 23.119], [0.856, 1.803, 23.501], [9.988, 1.803, 22.025], [2.15, 3.55, 23.123], [9.161, 9.1, 17.686], [9.479, 2.812, 13.77], [8.87, 7.055, 21.728], [6.1, 5.302, 23.49], [2.15, 7.052, 23.124], [6.147, 7.05, 21.531], [0.9, 7.054, 21.539], [7.397, 2.171, 19.191], [3.62, 0.054, 21.726], [9.919, 5.328, 19.959], [2.61, 7.632, 18.969], [2.155, 0.051, 23.124], [4.932, 3.346, 17.533], [8.198, 6.695, 19.572], [0.031, 2.013, 19.333], [2.533, 2.05, 18.02], [5.354, 0.322, 17.6], [0.853, 5.306, 23.491], [8.098, 8.665, 16.116], [8.543, 5.304, 23.542], [4.734, 5.301, 22.015], [10.44, 5.344, 16.545], [6.104, 1.804, 23.486], [4.869, 1.884, 19.94], [9.443, 3.814, 17.33], [0.88, 0.958, 17.593], [9.414, 6.792, 17.843], [8.873, 0.052, 21.733], [0.899, 0.051, 21.543], [6.148, 0.051, 21.533], [2.504, 8.519, 16.961], [9.984, 5.305, 22.018], [6.977, 2.371, 11.035], [5.653, 2.722, 13.697], [2.106, 3.402, 19.667], [2.404, 0.023, 14.036], [4.164, 5.736, 14.996], [0.106, 1.844, 11.705], [7.745, 7.052, 14.722], [3.199, 2.922, 15.432], [0.733, 1.914, 15.704], [3.26, 4.865, 16.733], [6.306, 6.86, 11.809], [4.059, 4.091, 13.292], [2.574, 9.258, 11.975], [7.819, 9.831, 18.872], [5.925, 9.343, 15.942], [2.543, 0.042, 16.471]]}, "structure_after_r2SCAN": {"cell_angstrom": [10.5, 10.5, 29.0], "elements": "O O O O Si O Si O O O O O Si O O Si Si Si O Si Si O O O Si O Si O O Si O O O Si O O O O O Si Si O O Si O O O O O Si Si O O O O O O Si Si O Si O O O Si Si O O Si O O Si O O Hf Hf O O O O O O O O O Hf Hf O Hf O Hf Hf Hf Hf O O Hf O Hf O O O O O O O O Hf Hf O Hf Hf Hf O O O Hf O O O O O O Hf O Hf O O O O O O Hf Hf O O O Hf O O O O Hf Hf O O Ca Ca O Ca Ca O O Ca Ca Ca O O Ca O", "tags": "1011000011011110101110010000111011011111000100010111010000001110010100101121121211222112121112222122121112122222112222212112111112122121111222121111111111111111", "positions_angstrom": [[3.26, 9.098, 9.371], [8.443, 6.073, 7.995], [7.685, 4.208, 12.774], [6.696, 6.664, 18.378], [9.724, 2.888, 8.476], [2.887, 0.908, 8.181], [4.263, 3.494, 7.149], [10.034, 6.24, 5.985], [0.781, 9.501, 10.236], [2.583, 1.001, 10.592], [4.219, 4.968, 6.482], [9.572, 6.522, 10.457], [3.611, 1.706, 9.363], [5.073, 7.538, 10.375], [5.602, 7.408, 14.005], [7.697, 0.242, 6.006], [4.078, 6.871, 14.223], [8.454, 5.959, 6.362], [5.803, 0.309, 12.289], [2.197, 7.444, 11.96], [9.148, 4.059, 13.448], [3.634, 6.554, 8.344], [2.22, 6.694, 6.179], [3.315, 6.631, 12.784], [1.938, 1.7, 7.094], [7.77, 4.581, 5.772], [6.352, 8.117, 6.266], [4.83, 7.526, 6.121], [7.617, 4.8, 10.228], [6.259, 0.817, 10.814], [1.32, 4.123, 15.168], [3.028, 2.708, 6.393], [8.914, 8.776, 9.143], [8.9, 5.455, 9.428], [8.655, 2.882, 7.289], [9.494, 1.961, 9.764], [4.752, 0.247, 14.754], [5.452, 4.472, 11.594], [3.107, 8.025, 14.886], [1.7, 2.606, 14.723], [7.491, 9.409, 8.649], [9.236, 10.458, 5.563], [0.541, 7.594, 8.08], [2.367, 9.851, 10.467], [6.641, 9.567, 5.534], [3.904, 3.24, 8.741], [10.012, 4.357, 9.111], [6.94, 10.068, 10.044], [6.643, 8.289, 7.849], [3.709, 7.507, 9.625], [6.889, 3.825, 11.373], [0.684, 7.26, 12.465], [7.672, 0.173, 7.64], [8.5, 6.926, 12.824], [0.144, 10.117, 7.847], [0.609, 8.67, 5.679], [5.844, 3.1, 6.978], [0.024, 8.908, 8.928], [0.727, 7.261, 6.48], [7.322, 1.73, 5.454], [9.82, 6.438, 12.075], [1.885, 2.228, 13.18], [2.386, 6.958, 10.454], [1.306, 0.767, 5.922], [0.179, 10.134, 6.217], [5.941, 0.955, 13.813], [0.671, 2.4, 7.895], [10.172, 4.855, 12.46], [3.73, 6.478, 6.746], [7.495, 7.1, 5.72], [5.007, 1.185, 9.869], [7.357, 3.101, 6.36], [9.136, 4.82, 14.901], [7.543, 4.277, 19.221], [7.481, 6.517, 22.931], [5.892, 3.061, 19.118], [4.664, 4.738, 19.61], [8.629, 1.267, 23.359], [1.21, 6.664, 16.649], [8.955, 3.019, 21.546], [9.568, -0.019, 16.594], [5.085, 8.538, 19.725], [3.379, 4.764, 23.356], [0.982, 3.014, 21.353], [0.942, 8.267, 23.311], [0.865, 6.44, 18.972], [9.376, 0.747, 14.669], [8.63, 8.265, 23.359], [9.1, 2.874, 19.004], [6.23, 3.019, 21.346], [4.084, 1.186, 16.629], [6.257, -0.243, 19.197], [4.792, 6.784, 18.902], [7.482, 3.017, 22.932], [3.385, 8.271, 23.355], [6.189, 8.269, 23.3], [4.821, 8.269, 21.826], [1.461, 4.64, 18.136], [10.073, 8.268, 21.837], [3.384, 1.268, 23.355], [10.486, -0.12, 13.437], [3.701, 3.017, 21.538], [7.36, 0.384, 14.449], [9.812, 7.713, 19.624], [4.424, 7.28, 17.032], [3.705, 6.518, 21.546], [0.808, 9.037, 17.845], [4.82, 1.269, 21.825], [7.484, -0.484, 22.932], [0.94, 1.269, 23.314], [10.072, 1.268, 21.838], [2.234, 3.016, 22.936], [9.215, 8.619, 17.472], [9.503, 2.492, 13.582], [8.954, 6.52, 21.54], [6.184, 4.768, 23.303], [2.234, 6.517, 22.936], [6.231, 6.516, 21.344], [0.983, 6.52, 21.352], [7.448, 1.652, 18.988], [3.704, -0.48, 21.539], [9.965, 4.812, 19.778], [2.674, 7.226, 18.869], [2.239, -0.483, 22.937], [4.998, 2.901, 17.364], [8.255, 6.178, 19.392], [0.029, 1.468, 19.262], [2.531, 1.66, 17.878], [5.365, -0.156, 17.436], [0.937, 4.772, 23.304], [8.125, 8.14, 15.95], [8.627, 4.77, 23.355], [4.818, 4.767, 21.828], [10.498, 4.9, 16.448], [6.188, 1.27, 23.299], [4.921, 1.373, 19.755], [9.599, 3.291, 17.21], [0.892, 0.535, 17.472], [9.434, 6.3, 17.677], [8.957, -0.483, 21.546], [0.983, -0.484, 21.356], [6.232, -0.483, 21.346], [2.549, 8.116, 16.872], [10.068, 4.771, 21.831], [7.029, 2.243, 11.025], [5.749, 2.51, 13.826], [2.272, 3.008, 19.522], [2.35, -0.273, 14.0], [4.159, 5.385, 14.825], [0.128, 1.544, 11.576], [7.544, 6.401, 14.777], [3.222, 2.522, 15.321], [0.765, 1.531, 15.553], [3.347, 4.469, 16.594], [6.357, 6.712, 11.764], [4.08, 3.731, 13.197], [2.573, 9.108, 11.958], [7.847, 9.3, 18.65], [6.066, 9.041, 15.696], [2.561, -0.35, 16.381]]}, "run_times": ["melt and quench of 2 cells with the learned potential PET-MAD, 64 runs (160 atoms): 2,224 to 5,007 s each on 4 vCPUs (AMD EPYC, Intel Xeon).", "r²SCAN relaxation, 128 runs (160 atoms): 94 to 841 s each on 16 vCPUs (AMD EPYC, Intel Xeon).", "HSE06 single point, 4 runs (160 atoms): 440 to 697 s each on 16 vCPUs (AMD EPYC, Intel Xeon)."]}